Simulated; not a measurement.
{"formula": "ErFeO3", "space_group": "Pnma", "property": "relaxed structure and ground state", "method": {"name": "r²SCAN+U (U = 2.5 eV on Fe)", "program": "our DFT code", "in_general": "The crystal is relaxed with density functional theory in our DFT code, a plane-wave PAW code, using r²SCAN+U, with spin. That is r²SCAN, a meta-GGA functional, with Dudarev's U of 1.4 eV on Ti, 1 eV on V, 1 eV on Cr, 1.7 eV on Mn, 2.5 eV on Fe, 2.3 eV on Co, 2.4 eV on Ni, 2.7 eV on Mo and 3 eV on W. DFT starts from a learned potential's guess (PET-MAD or PET-OMat) where that lies near the starting structure, and from the starting structure too where the guess goes far. A few collinear magnetic orders are tried wherever a moment survives, and the relaxation keeps the starting symmetry unless such an order, or an order of the orbitals, lowers it. All this is at 0 K, for perfectly ordered crystals, without zero-point energy, spin–orbit coupling or long-range dispersion forces. Each U acts on the metal's d orbitals, made orthogonal to its neighbours' orbitals. Shinagawa et al. fitted the values to oxides' enthalpies and cathodes' voltages (2026, arXiv:2611.35542), and we refitted V's and Fe's to measured enthalpies, since theirs act on other orbitals and are too strong on these. With a U the d electrons can settle in several states, so our DFT code searches for the lowest within the cell. Where its orbitals have less symmetry than the crystal, the atoms are free to follow. Bonding puts some charge into orbitals that are formally empty, most often under 0.4 of an electron for each orbital and spin, but up to about 0.75 in those that point at the anions around trivalent or tetravalent Mn or Ni. So a d shell's printed occupations add up to more than its ion's count, by about 0.3 for a divalent ion in an oxide, 1 for a trivalent one, 2 for a tetravalent one, and 2 to 4.5 where it is formally empty.", "caveats": ["Holding 4f in the core leaves false steps in formation energy. Beyond La's own error against measurement, our sesquioxides in plain r²SCAN are bound too weakly by 0.4 eV for each Pr, 0.25 for Nd and 0.1 for Sm, and too strongly by up to 0.1 for Tb to Er and 0.2 for Tm.", "The steps are smaller in alloys. The energy above competing phases mostly cancels these steps. A frozen 4f shell overstates the lanthanides' contraction. In our r²SCAN tests against measured cells, insulators' volumes were typically 2% too large with Pr or Nd and 1 to 2% too small with Dy to Tm, against 0.5% too large with Y, La or Lu.", "The reference energies of O₂, F₂, Cl₂ and each metal with a U, and most values of U, were fitted to measured formation enthalpies, which may have included this crystal's.", "Iron's U was chosen here to suit measured enthalpies, one measured voltage and the measured band gap of Fe₂O₃.", "Our PAW files hold the 4f electrons of Er in the core, as those of a trivalent ion, so its 4f moments and levels are left out unless a method treats that shell by name."]}, "notes": ["Er is calculated as trivalent, with its 4f electrons held in the core, so their moment and levels are left out. Its PAW file is pslibrary's, regenerated by Quantum ESPRESSO 7.5's atomic code with an added f projector that was set by agreement with VASP.", "Holding 4f in the core leaves false steps in formation energy. Beyond La's own error against measurement, our sesquioxides in plain r²SCAN are bound too weakly by 0.4 eV for each Pr, 0.25 for Nd and 0.1 for Sm, and too strongly by up to 0.1 for Tb to Er and 0.2 for Tm. Gd's and Lu's, with 4f in the valence, are 0.15 and 0.2 too weak on that scale. The steps are smaller in alloys. The energy above competing phases mostly cancels these steps. A frozen 4f shell overstates the lanthanides' contraction. In our r²SCAN tests against measured cells, insulators' volumes were typically 2% too large with Pr or Nd and 1 to 2% too small with Dy to Tm, against 0.5% too large with Y, La or Lu."], "values": {"volume_Å3_per_atom": 11.06, "density_g_per_cm3": 8.14, "band_gap_eV": 2.7, "least_direct_gap_eV": 2.7, "magnetic_order_without_4f_moments": "antiferromagnetic", "net_spin_moment_without_4f_moments_μB_per_formula_unit": 0.0, "largest_atomic_spin_moment_without_4f_moments_μB": 3.93}, "structure": {"cell": {"a": 5.573, "b": 7.587, "c": 5.229}, "sites": [["Er", "4c", 0.0715, 0.25, 0.4789], ["Fe", "4a", 0, 0, 0], ["O", "4c", 0.4554, 0.25, 0.6195], ["O", "8d", 0.1941, 0.5611, 0.6907]], "relaxed_in": "r²SCAN+U (U = 2.5 eV on Fe)", "starting_structure": "a measured one from the Crystallography Open Database", "before_relaxation": {"space_group": "Pnma", "cell": {"a": 5.582, "b": 7.591, "c": 5.263}, "sites": [["Er", "4c", 0.0691, 0.25, 0.4815], ["Fe", "4a", 0, 0, 0], ["O", "4c", 0.4594, 0.25, 0.6137], ["O", "8d", 0.1941, 0.5573, 0.691]]}}, "measured": ["Measured at an unlisted temperature: a = 5.582 Å, b = 7.591 Å and c = 5.263 Å (Marezio et al., Acta Crystallographica B 26, 2008, 1970; COD 2107087). The relaxed volume is 0.9% smaller. In the measured cell, the relaxed fractional coordinates put every atom within 0.04 Å of its measured place."], "notes_on_the_results": {"notes": ["Relaxed ErFeO₃: space group Pnma, 20 atoms in the primitive cell, 11.06 Å³ per atom, 8.14 g/cm³", "Neighbours: Er has 8 O at 2.20 to 2.70 Å [1 more O at 3.20 Å]. Fe has 6 O (2 at 2.00, 2 at 2.01 and 2 at 2.03 Å) [FeO₆ octahedron]. O1 has 2 Fe at 2.01 Å and 2 Er at 2.20 and 2.26 Å. O2 has 2 Fe at 2.00 and 2.03 Å (143° apart) and 3 Er (1 at 2.24, 1 at 2.46 and 1 at 2.70 Å). The shortest Er–Fe distance is 3.05 Å, Er–Er 3.67 Å and Fe–Fe 3.79 Å.", "Formation energy: −2.917 eV per atom, from hcp Er (space group P6_3/mmc), Fe's fitted energy and O₂'s fitted energy.", "Magnetism: antiferromagnetic, with no net moment. Spins are opposed in all of the Fe–Fe pairs at 3.79 Å and in all at 3.82 Å. The spins form alternating (110) layers, 2.2 Å apart. The pairs that O bridges at over 140° are Fe–O–Fe at 3.79 Å (141°) and 3.82 Å (143°), all opposed. The moments within atomic spheres, whose radii are about 0.4 of each atom's shortest bond and so grow with it, are Fe ±3.93 μB. Er's 4f moment is left out, since its 4f electrons are held in the core.", "This is the lowest state found from 18 collinear starts. On the structure relaxed from parallel spins, rougher runs with fewer k-points give the states these energies in meV per Fe, by the share of Fe–Fe pairs that are opposed: this order (all at 3.80 Å, all at 3.83 Å and none at 5.24 Å), −198; half at 3.80 Å, all at 3.83 Å and none at 5.24 Å, −171; none at 3.80 Å, all at 3.83 Å and none at 5.24 Å, −143; all at 3.80 Å, half at 3.83 Å and none at 5.24 Å, −136; parallel, 0. With each relaxed and with the full k-points, this state lies 203 meV per Fe below parallel spins. The list leaves out further states, from −134 up.", "Occupations of the d shells' natural orbitals, out of 1 for each spin, with U = 2.5 eV on Fe: Fe, majority 1.00 × 3, 0.99 × 2 and minority 0.28, 0.27, 0.10, 0.09 × 2.", "Band gap (r²SCAN+U): 2.70 eV, direct, at the zone-boundary point k = (0, 0.5, 0.5). Here k is in the reciprocal axes of the conventional cell."]}, "run_times": {"this_calculation": ["The learned potential PET-OMat, first guess at the structure, which DFT may not use (20 atoms): 5 s on 4 vCPUs (AMD EPYC).", "Our DFT code, r²SCAN+U single point, 18 runs: from 7 s (20 atoms, 36 k-points, light settings) to 3.5 min (20 atoms, 54 k-points, spin-polarised) on 4 vCPUs (AMD EPYC), summing to 12 min.", "Our DFT code, r²SCAN+U single point, 7 runs (spin-polarised): from 6 s (20 atoms, 36 k-points, light settings) to 23 s (40 atoms, 16 k-points, light settings) on 16 vCPUs (AMD EPYC), summing to 1.7 min.", "Our DFT code, r²SCAN+U relaxation, 3 runs (20 atoms, 54 k-points, spin-polarised): from 63 s (6 steps) to 7.5 min (13 steps) on 16 vCPUs, summing to 9.9 min.", "Our DFT code, r²SCAN+U search for the lowest filling of the orbitals (20 atoms, 18 k-points, spin-polarised, light settings): 52 s on 4 vCPUs (AMD EPYC).", "Our DFT code, r²SCAN+U relaxation, with its SCF unconverged (20 atoms, 54 k-points, spin-polarised, 6 steps): 99 s on 16 vCPUs (AMD EPYC).", "Our DFT code, r²SCAN+U single point with band energies, 2 runs (20 atoms, 200 k-points, spin-polarised): 31 s (bands at 101 k-points) and 49 s (bands at 5 k-points) on 16 vCPUs.", "Together these used 4.7 vCPU-hours."]}}